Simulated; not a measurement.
{"subject": "Diffusion of one Ni adatom on Ta(110) under 1.5% of biaxial compression", "series": ["Adatoms on Ta(110) under 1.5% of biaxial compression, in which the adatom changes", "Ni adatoms on Ta(110), under strain, in which the biaxial strain changes"], "substrate": "The cell has Ta₆₄ and one adatom, in 11.24 × 11.24 Å at 109°, and is 22.5 Å high. It was cut from the bcc crystal (a = 3.294 Å in r²SCAN+rVV10), with close-packed rows along x, and its lowest 32 atoms are held. The clean slab was relaxed in each semilocal method, also from one random shake, which found nothing lower by over 0.02 eV. No other reconstruction was tried, whatever the real face does.", "method": {"r²SCAN+rVV10": "Plane-wave PAW in the DFT code, with a cutoff of 510 eV (the middle of a smooth one), 3 × 3 k-points centred on Γ, Gaussian smearing of 0.15 eV extrapolated to zero, and a dipole correction. Sites and saddles were run without spin, unless a test of each found a lower magnetic state. Each site and saddle is converged to 0.03 eV/Å on DFT's own forces, and each saddle's DFT curvature along its path is negative or nearly zero, unless a doubt says otherwise. Forces had an SCF tolerance of 1e-6 eV an atom, which is looser than the default. Each energy had the default, and the program's search for lower electronic states.", "PBEsol": "Converged in the same way at its own lattice constant (-0.4%), with a cutoff of 420 eV. Its points began at r²SCAN+rVV10's, and it had no search of its own for other sites or paths.", "RPBE": "Converged in the same way at its own lattice constant (+1.4%), with a cutoff of 420 eV. Its points began at r²SCAN+rVV10's, and it had no search of its own for other sites or paths.", "search": "The learned potential PET-OMat-S v1.0.0, corrected to this case's 9 r²SCAN+rVV10 points, proposed the structures. From 6 unlike places it found 1 site and traced 2 paths between sites, and 1 exchange with one surface atom, of which DFT followed the lowest if it came within about 0.6 eV of the hops. Every energy here is DFT's, but which sites a saddle joins, and the stability of each point in other directions, rest on that corrected potential. An exchange that DFT didn't follow can still end far below the adatom's lowest site.", "left_out": "The energies have no zero-point or thermal part, and no spin–orbit coupling. The cell is neutral, and the surface has no defects but those named."}, "known_errors": ["No measurement on a strained, capped, alloyed or partly covered metal was compared. Against 87 measured barriers on flat faces, mostly of metals, r²SCAN+rVV10's median error is 26% (0.08 eV), more often too high than too low, which misses our mark of 20%. Between cases that share an adatom or a substrate and differ by over 0.1 eV, it has the right order in 169 of 186 pairs, with a mean error of 47% of the mean difference. The measurements have errors too, and those of different laboratories sometimes differ severalfold. On the 67 that all three have, the median errors are 25% in r²SCAN+rVV10, 26% in PBEsol and 19% in RPBE.", "Against 26 measured adsorption energies of metal atoms, nearly all on metals, r²SCAN+rVV10's median error is 26% (0.53 eV; always guessing the measured median gives 15%), and it binds too strongly in 21. That misses our mark of 10%.", "A harder search from other starts, begun on another potential, was made for 24 random cases of this sort. It changed none of 31 barriers by over 0.03 eV, and 2 more had a value in only one of the searches. Rearranged structures are only met by chance, and it met one over 0.1 eV below the usual search's lowest in 1 of those cases. In one its lowest site was 1.6 eV (20%) higher.", "In 15 random cases on flat metals, two more layers with a finer k-mesh and more vacuum changed barriers by a mean of 0.01 eV (2% of their mean size) and at most 0.03 eV, and adsorption energies by a mean of 0.04 eV (1% or less of their mean size) and at most 0.14 eV. In 1 case the larger cell gave no barrier. In one more the two cells' lowest sites were unlike structures, 2.8 eV apart.", "In 11 random cases on flat metals, a wider cell changed barriers by a mean of 0.01 eV (3% of their mean size) and at most 0.07 eV, and adsorption energies by a mean of 0.04 eV (1% of their mean size) and at most 0.11 eV. In one more the two cells' lowest sites were unlike structures, 1.1 eV apart."], "meanings": "An adsorption energy is from the clean slab and the free atom, and is negative where the atom binds. A barrier for hopping is the highest saddle on the lowest route that was found from the adatom's lowest site to a copy of it, less that site's energy. A structure counts as rearranged, and not as a site, if an atom of the slab has left its place, or if the adatom lies over 2 Å below where it would touch the slab from above (by covalent radii).", "energies_eV": {"barrier for hopping, in the easiest direction": {"r²SCAN+rVV10": 0.468, "PBEsol": 0.481, "RPBE": 0.447}, "adsorption energy": {"r²SCAN+rVV10": -4.984, "PBEsol": -5.578, "RPBE": -4.564}}, "agreement_between_methods": ["The barrier for hopping spans 0.034 eV among these 3 methods, or 7% of their mean size.", "The adsorption energy spans 1.014 eV among these 3 methods, or 20% of their mean size.", "They agree on the sign of each energy that more than one of them gives."], "rates_per_second": {"about": "At 25, 100, 250 and 400 °C, for crossing one copy of that saddle from the site that its barrier counts from, by transition-state theory with no tunnelling or recrossing. Every method takes r²SCAN+rVV10's prefactors, which treat the adatom alone, on a held slab, as a quantum harmonic oscillator. The prefactors haven't been checked against measurements, and an error of 0.1 eV in a barrier changes a rate 49-fold at 25 °C and 5.6-fold at 400 °C.", "hopping, in the easiest direction": {"prefactor": "1.8e12, 1.8e12, 1.8e12, 1.8e12 (from vibrations of 1.8, 4.4 and 6.8 THz at the site, and 4.3 and 7.0 THz across the saddle)", "r²SCAN+rVV10": "2.2e4, 8.7e5, 5.6e7, 5.7e8", "PBEsol": "1.3e4, 5.8e5, 4.2e7, 4.5e8", "RPBE": "5.0e4, 1.7e6, 9.0e7, 8.2e8", "fastest_over_slowest": "3.8, 2.9, 2.1, 1.8"}}, "routes_in_r²SCAN+rVV10": {"barrier for hopping, in the easiest direction": "Routes of this height span the whole plane. On the corrected potential one of them has 1 move, of 2.8 Å, and advances by (-2.8, 0.0) Å."}, "sites_and_saddles_in_r²SCAN+rVV10": {"lowest site": {"place": "a long bridge (the lattice's own site)", "nearest_neighbours_A": "1 Ta at 2.42, 1 Ta at 2.43, 2 Ta at 2.80", "height_over_the_clean_slab's_outermost_atom_A": 1.75, "most_displaced_atom_of_the_slab": "Ta, by 0.08 Å", "adatom's_Bader_charge_e": -0.65, "adatom's_Hirshfeld_moment_muB": 0.0, "change_in_the_work_function_eV": -0.2, "atoms_around_the_adatom_A": "Ni 0.00 0.00 0.00; Ta -0.98 -1.37 -1.75; Ta 0.97 1.38 -1.75; Ta 1.83 -1.29 -1.68; Ta -1.83 1.30 -1.68; Ta 0.00 0.00 -4.03"}, "saddle of the hop": {"energy_over_the_lowest_site_eV": 0.468, "place": "a short bridge", "nearest_neighbours_A": "2 Ta at 2.37", "height_over_the_clean_slab's_outermost_atom_A": 1.8, "most_displaced_atom_of_the_slab": "Ta, by 0.13 Å", "adatom's_Bader_charge_e": -0.61, "adatom's_Hirshfeld_moment_muB": 0.0, "change_in_the_work_function_eV": -0.21, "adatom's_rough_share_of_the_motion_along_the_path": 0.94, "atoms_around_the_adatom_A": "Ni 0.00 0.00 0.00; Ta 0.49 -1.40 -1.85; Ta -0.50 1.40 -1.85; Ta 2.28 1.28 -1.70; Ta -2.28 -1.28 -1.70; Ta 3.31 -1.34 -1.78; Ta -3.31 1.34 -1.78"}}, "clean_surface": {"work_function_eV": {"r²SCAN+rVV10": 5.06, "PBEsol": 4.91, "RPBE": 4.71}, "top_layer's_d_band_centre_from_the_Fermi_level_eV": {"r²SCAN+rVV10": {"Ta": 1.24}}}, "free_atom": {"moment_muB": {"r²SCAN+rVV10": 2.0, "PBEsol": 2.0, "RPBE": 2.0}}, "run_times": ["r²SCAN+rVV10 relaxation of a bulk metal in the DFT code (1 atoms): 12 s on 8 vCPUs (AMD EPYC).", "r²SCAN+rVV10 relaxation of a clean slab (64 atoms): 818 s on 16 vCPUs (AMD EPYC).", "search for sites and paths on the learned potential PET-OMat-S v1.0.0 (65 atoms): 92 s on 8 vCPUs (Intel Xeon).", "r²SCAN+rVV10 single points that steer the search in the DFT code, 3 runs (65 atoms): 153 to 885 s each on 16 vCPUs (Intel Xeon).", "search for sites and paths on the learned potential PET-OMat-S v1.0.0, corrected to the DFT points so far, 2 runs (65 atoms): 140 to 216 s each on 8 vCPUs (AMD EPYC).", "r²SCAN+rVV10 points that settle a minimum, and its search for lower states, in the DFT code (65 atoms): 2,803 s on 16 vCPUs (Intel Xeon).", "r²SCAN+rVV10 points that settle a saddle, and its search for lower states, in the DFT code (65 atoms): 3,585 s on 16 vCPUs (Intel Xeon).", "r²SCAN+rVV10 single point of a clean slab, with the search for lower states, in the DFT code (64 atoms): 1,128 s on 16 vCPUs (Intel Xeon).", "r²SCAN+rVV10 states of a free atom in the DFT code (1 atoms): 150 s on 8 vCPUs (AMD EPYC).", "r²SCAN+rVV10 single points for the adatom's vibrations in the DFT code, 2 runs (65 atoms): 905 to 1,063 s each on 16 vCPUs (AMD EPYC 9755).", "PBEsol relaxation of a bulk metal in the DFT code (1 atoms): 8 s on 8 vCPUs (AMD EPYC).", "PBEsol relaxation of a clean slab, 2 runs (64 atoms): 75 to 944 s each on 16 vCPUs (AMD EPYC, AMD EPYC 9755).", "PBEsol single point of a clean slab, with the search for lower states, in the DFT code (64 atoms): 721 s on 16 vCPUs (Intel Xeon).", "PBEsol states of a free atom in the DFT code (1 atoms): 58 s on 8 vCPUs (AMD EPYC).", "PBEsol points that settle a minimum, and its search for lower states, in the DFT code (65 atoms): 863 s on 16 vCPUs (Intel Xeon).", "PBEsol points that settle a saddle, and its search for lower states, in the DFT code (65 atoms): 656 s on 16 vCPUs (Intel Xeon).", "RPBE relaxation of a bulk metal in the DFT code (1 atoms): 9 s on 8 vCPUs (AMD EPYC).", "RPBE relaxation of a clean slab, 2 runs (64 atoms): 109 to 583 s each on 16 vCPUs (AMD EPYC, Intel Xeon).", "RPBE single point of a clean slab, with the search for lower states, in the DFT code (64 atoms): 486 s on 16 vCPUs (AMD EPYC).", "RPBE states of a free atom in the DFT code (1 atoms): 18 s on 8 vCPUs (AMD EPYC).", "RPBE points that settle a minimum, and its search for lower states, in the DFT code (65 atoms): 1,068 s on 16 vCPUs (Intel Xeon).", "RPBE points that settle a saddle, and its search for lower states, in the DFT code (65 atoms): 705 s on 16 vCPUs (AMD EPYC)."]}